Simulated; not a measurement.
{"formula": "RbAlUS4", "space_group": "P-1", "property": "effective masses", "method": {"name": "r²SCAN+rVV10 without spin–orbit coupling or phonons, as the bare bands' conductivity masses, averaged over each edge's carriers at 300 K", "program": "The DFT code and BoltzTraP2 26.3.1"}, "notes": ["A carrier's mass is the harmonic mean over directions.", "The distance to the next band is the least at one k-point, among the states within 0.1 eV of the edge.", "A density-of-states mass is that of one band with both spins which would hold as many carriers.", "The moments are held in their order, which a real crystal may have lost at 300 K. Another order, even of nearly the same energy, can halve or double a heavy mass.", "Values are capped at 50 mₑ. A heavier mass is only rough, and the interpolation's noise can make it far too light.", "In reality an actinide's 5f bands are much changed by spin–orbit coupling and by correlation, which are left out, so the figures for any edge that is made of them are only a rough guide.", "Coordinates of k are in the reciprocal axes of the conventional cell.", "The remaining notes are on the crystal's structure and ground state.", "A partly filled 5f shell has several states in r²SCAN, and a calculation can end in one that is up to 0.1 eV per atom above the lowest, with another gap and another ranking of the magnetic orders. An order of the 5f electrons can distort a crystal far more here than it really does: in our tests it strained a cubic one by 3.5%.", "The ground state's moments on uranium are the spins alone, without the orbital moments that spin–orbit coupling brings. The real moments on uranium, and their order, may be quite different, or they may vanish.", "r²SCAN puts the filled 5f levels of uranium too high and the empty ones too low, so the real gap may be much wider than r²SCAN's.", "r²SCAN+rVV10 can choose the wrong magnetic order, or give one to a crystal that really has none."], "caution": "Some of these results are doubtful; see the notes after them.", "values": {"electron_mass_mₑ": 3.5, "electron_masses_by_direction_mₑ": {"at 13° from b": 2.1, "at 21° from a": 2.8, "normal to the ab plane": "over 50"}, "electron_density_of_states_mass_mₑ": 2.6, "effective_density_of_conduction_states_at_300_K_per_cm3": 1e+20, "conduction_bottom_at": "Γ", "distance_to_the_next_conduction_band_of_its_spin_eV": 0.18, "distance_to_the_conduction_bottom_of_the_other_spin_eV": 1.01, "hole_mass_mₑ": 30, "hole_masses_by_direction_mₑ": {"at 16° from [1−10]": 19, "at 17° from [110]": 24, "normal to the ab plane": "over 50"}, "hole_density_of_states_mass_mₑ": 11, "effective_density_of_valence_states_at_300_K_per_cm3": 9.6e+20, "valence_top_at": "zone-boundary point k = (0, 0.5, 0)", "distance_to_the_next_valence_band_of_its_spin_eV": 0.0, "distance_to_the_valence_top_of_the_other_spin_eV": 0.73}, "structure": {"cell": {"a": 6.587, "b": 6.677, "c": 8.904, "alpha": 88.46, "beta": 71.16, "gamma": 81.81}, "sites": [["Rb", "2i", 0.2459, 0.2529, 0.0551], ["Al", "2i", 0.2673, 0.7494, 0.3323], ["U", "2i", 0.2675, 0.2931, 0.5547], ["S", "2i", 0.0492, 0.7134, 0.5801], ["S", "2i", 0.0596, 0.766, 0.1788], ["S", "2i", 0.4749, 0.5223, 0.7112], ["S", "2i", 0.478, 0.9888, 0.312]], "relaxed_in": "r²SCAN+rVV10", "starting_structure": "a calculated one from the Alexandria database"}, "ground_state": {"method": "r²SCAN+rVV10", "program": "dft", "energy_above_hull_meV_per_atom": 39, "magnetic_order": "ferromagnetic", "kind_of_order_is_decided_in_this_method": false}, "notes_on_the_results": {"notes": ["Electrons, whose edge lies at Γ: 2.06 mₑ at 13° from b, 2.76 at 21° from a and 91 normal to the ab plane, with a harmonic mean of 3.49. Their density-of-states mass, that of one band with both spins which would hold as many carriers as all their valleys do, is 2.58 mₑ. At the edge's own wavevector, the next band of its spin lies 0.33 eV higher. Among the states within 0.1 eV of the edge, that vertical distance falls to about 0.18 eV. The other spin's edge lies about 1.01 eV higher.", "Holes, whose edge lies at the zone-boundary point k = (0, 0.5, 0): 19.0 mₑ at 16° from [1−10], 23.9 at 17° from [110] and 240 normal to the ab plane, with a harmonic mean of 30.4. Their density-of-states mass, that of one band with both spins which would hold as many carriers as all their valleys do, is 11.4 mₑ. At the edge's own wavevector, the next band of its spin lies 0.04 eV lower. Among the states within 0.1 eV of the edge, that vertical distance falls to zero. The other spin's edge lies about 0.73 eV lower.", "HSE06 puts the valence top at Γ, so the holes' masses may differ from these.", "The gap of these bands, 0.67 eV, is well under HSE06's, 2.34, so their edges may be other states than the real ones, or have other shapes.", "The remaining notes are on the crystal's structure and ground state.", "The crystal's relaxation began in space group P2_1/m with 14 atoms in the primitive cell, and didn't keep that symmetry.", "The magnetic order is undecided, since an order that lay near or below parallel spins in rougher runs has no final run on this structure."], "on_the_method": {"known_error": "We have no test on magnets or on bands as narrow as its electrons' and holes', whose masses depend strongly on the functional, and whose real carriers often hop as small polarons."}}, "run_times": {"this_property": ["r²SCAN+rVV10 single point with band energies, 4 runs (14 atoms, 120 k-points, spin-polarised): from 37 s (bands at 301 k-points) to 92 s (bands at 320 k-points) on 16 vCPUs, summing to 3.8 min.", "BoltzTraP2, band interpolation and Boltzmann transport (14 atoms, 8 bands, 335 irreducible k-points): 3 s on 4 vCPUs (AMD EPYC).", "Together these used 60 vCPU-minutes."]}}